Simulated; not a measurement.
{"material": "amorphous Ta₆₄Ba₃₆ oxide", "nominal_atomic_percent": {"Ba": 12.16, "O": 66.22, "Ta": 21.62}, "how_its_cells_were_made": "The learned potential PET-MAD-S 1.6 cooled 6 melts of about 102 atoms (starting temperature 4300 to 4500 K) at 94 to 99 K/ps, with its pressure corrected to DFT's, to 45% of their starting temperature, and then to 300 K in a few ps. VASP, in r²SCAN+rVV10 without spin, then relaxed each glass's atoms and volume at 0 K. Springs kept the hot anions from pairing. So fast a quench leaves more disorder than a real glass has, and the composition may really crystallise or unmix.", "cell": "Number 3 of 6. One cell's values scatter about the glass's.", "atoms_in_the_cell": {"Ba": 13, "O": 68, "Ta": 22}, "structure": {"method": "A learned potential's quench, last relaxed in r²SCAN+rVV10 by our DFT code.", "cubic_cell_side_angstrom": 11.914, "positions_angstrom": {"Ba": [[0.77, 8.15, 7.37], [10.76, 9.21, 2.63], [4.79, 9.63, 6.28], [6.84, 11.03, 11.53], [10.37, 11.71, 6.21], [4.44, 6.1, 8.37], [3.34, 2.18, 11.12], [3.62, 9.41, 1.92], [0.86, 4.04, 6.38], [0.45, 4.82, 2.23], [8.02, 3.34, 8.51], [8.86, 7.58, 8.38], [4.38, 1.59, 3.01]], "O": [[0.14, 6.98, 9.95], [10.57, 9.7, 8.21], [0.13, 11.33, 4.05], [4.01, 6.64, 1.91], [5.57, 2.72, 7.58], [11.72, 9.69, 10.96], [6.88, 0.42, 3.18], [2.19, 5.77, 4.04], [2.05, 6.48, 11.61], [5.82, 2.08, 5.03], [1.39, 1.01, 0.67], [7.5, 6.39, 0.94], [10.69, 0.57, 2.02], [6.0, 0.06, 6.75], [3.51, 4.17, 6.54], [7.86, 10.92, 5.15], [5.4, 4.32, 0.25], [10.66, 3.17, 7.86], [4.53, 4.09, 4.02], [6.64, 5.93, 3.63], [4.6, 6.98, 5.02], [2.45, 11.84, 3.14], [11.84, 0.35, 10.56], [1.58, 10.8, 9.21], [2.51, 9.31, 4.56], [9.06, 10.53, 10.53], [6.87, 5.64, 9.26], [10.18, 0.55, 8.71], [6.28, 5.09, 6.25], [5.02, 10.7, 3.96], [5.03, 9.54, 10.61], [8.52, 6.63, 5.82], [6.33, 7.74, 7.05], [11.82, 7.51, 1.09], [7.42, 8.12, 10.46], [2.24, 9.16, 11.34], [5.49, 1.63, 0.66], [3.16, 4.69, 10.43], [1.02, 10.73, 6.57], [9.36, 6.56, 3.29], [3.02, 0.16, 5.98], [0.69, 1.29, 7.74], [9.14, 5.9, 10.59], [7.86, 3.68, 11.22], [4.01, 11.08, 8.37], [11.26, 8.08, 4.88], [2.94, 4.17, 1.28], [8.16, 1.49, 0.92], [0.89, 10.54, 1.36], [8.31, 1.53, 6.65], [3.24, 1.51, 8.46], [5.04, 6.69, 11.13], [0.94, 3.28, 9.71], [11.68, 4.83, 11.43], [11.26, 4.98, 4.55], [10.92, 6.3, 6.96], [6.14, 9.68, 1.74], [1.64, 5.64, 8.35], [6.84, 8.59, 4.39], [8.99, 1.38, 4.17], [7.23, 3.69, 2.34], [6.03, 0.99, 9.7], [10.16, 2.81, 10.5], [3.09, 11.48, 11.19], [9.61, 4.53, 1.43], [0.89, 2.26, 3.2], [3.23, 8.44, 8.56], [8.61, 10.67, 2.4]], "Ta": [[6.93, 6.49, 10.92], [5.13, 3.69, 5.9], [1.3, 5.16, 10.08], [0.68, 0.65, 2.42], [6.73, 10.27, 3.38], [11.33, 2.12, 9.16], [8.05, 5.53, 2.44], [7.3, 0.81, 5.33], [2.08, 0.05, 7.76], [0.69, 7.94, 11.43], [6.79, 2.96, 0.68], [10.39, 6.48, 5.18], [3.83, 5.46, 0.29], [8.82, 0.64, 2.46], [3.93, 5.86, 3.68], [1.25, 11.19, 11.53], [1.89, 10.98, 4.8], [5.1, 0.95, 8.16], [10.59, 10.83, 9.69], [6.7, 6.96, 5.41], [9.82, 4.45, 11.48], [3.47, 9.8, 9.81]]}}, "density": {"method": "The volume that VASP's r²SCAN+rVV10 gave after the learned potential's quench.", "known_error": "It was 4% from the measured density (root mean square) in 45 oxide glasses and dense films.", "g_per_cm3": 6.73}, "thermal_conductivity": {"method": "Calculated by the harmonic theory of Allen and Feldman, in r²SCAN+rVV10 without spin, by our plane-wave PAW DFT code. That relaxed the cell's atoms again at its volume, to 0.003 eV/Å, and found its force constants by perturbation theory, at 500 eV and Γ. They were interpolated to 4×4×4 wavevectors, with the long-ranged forces of the Born charges. A mode's diffusivity sums its couplings to the others by the heat flux, and we gave that sum's delta function a Gaussian's standard deviation of 0.89 meV, which is four spacings of the lower half of the modes. The modes have Bose–Einstein statistics, and the structure is frozen at every temperature. Anharmonicity, the long free paths of sound waves, any electrons' heat and a film's interfaces are left out.", "known_error": "It usually reads low, and it failed its check on films. For about 55 bulk oxide glasses at room temperature, it gave a median 0.8 of the measured value, and 0.65 to 1.1 for eight in ten. About a quarter of those were measured as diffusivities, which we multiplied by our own heat capacities. For 19 oxide and nitride films the median was 0.8 too, but that range was 0.5 to 1.6, and it predicted the changes between one laboratory's films no better than assuming none. In–Zn and In–Ga–Zn oxides read 0.45 to 0.75, and no oxide of Hf or Zr could be checked. Other temperatures are nearly unchecked, and the cold values can be much lower still, as Si₃N₄'s was at 100 K.", "at_300_k_w_per_m_k": 0.479, "along_x_y_and_z_at_300_k_w_per_m_k": [0.515, 0.453, 0.469], "by_temperature_w_per_m_k": {"100 K": 0.29, "150 K": 0.363, "200 K": 0.414, "250 K": 0.452, "300 K": 0.479, "400 K": 0.515, "500 K": 0.535, "600 K": 0.548}}, "dielectric_response": {"method": "Perturbation theory in r²SCAN+rVV10 by our DFT code, on a shifted 2×2×2 mesh, with the ions' part from the harmonic modes at Γ. One soft mode can dominate that part in a cell.", "known_error": "These weren't themselves checked against measurements. In 356 oxide cells both constants were a median 2% above those of a method in VASP, whose static constant erred by about 25% against measured oxides. That one was 1.6 to 1.8 times too high for five of nine films with much La or Zr, and only 0.4 to 0.6 of the four highest measured constants, those of Nb₂O₅, SrTa₂O₆, LaLuO₃ and a bismuth borate.", "electronic_dielectric_constant": 3.57, "static_dielectric_constant": 14.6, "mean_born_charges_e": {"Ba": 2.82, "O": -2.21, "Ta": 5.16}}, "run_times": ["r²SCAN+rVV10 relaxation, perturbation theory with a field and Allen–Feldman sums in our DFT code (103 atoms): 714 s on 16 vCPUs (AMD EPYC)."]}